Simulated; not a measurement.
{"film": "Mo5Si3", "face": "Mo₅Si₃(110)", "precursor": "MoOCl4", "co_reactants": ["SiH4", "H2"], "about": "A calculated cycle of thermal atomic layer deposition (ALD), in growth on one face of the film itself, so it says nothing of nucleation on another material. Its values are calculated, and use a measurement only where they say so. The precursor and the process may never have been tried, and volatility wasn't calculated. * marks an adsorbed species, (g) a gas and (s) a solid. Formulas show which atoms are joined, and no multiple bonds.", "caveat": "In rev-vdW-DF2's tests of this slab with Cl, CO and an adatom, a finer k-mesh than the energies' moved an energy of adsorption by up to 0.01 eV (0.7%), a wider cell (where the site was the same) by 0.010 eV (0.5%), and more held layers by 0.11 eV (5.8%), where the percentages are of those energies' mean size.", "series": ["Thermal ALD on Mo₅Si₃(110) with SiH4 and then H2, in which the metal's precursor changes", "Thermal ALD on Mo₅Si₃(110) from MoOCl4, in which the co-reactant changes", "Thermal ALD from MoOCl4 and SiH4 and then H2, in which the film or its face changes"], "conditions": "MoOCl4 at 10 Pa for 2 s, then SiH4 at 100 Pa for 10 s, then H2 at 100 Pa for 10 s, each followed by 5 s in vacuum.", "method": {"slab": "The slab was cut from the crystal at rev-vdW-DF2's lattice (a = 9.661, c = 4.905 Å), and is 6.8 Å thick, with its lowest 39% of atoms held and Si outermost. In rev-vdW-DF2 it had the lowest surface energy of 18 endings of 3 low-index faces that aren't polar, each in its smallest cell, at chemical potentials midway between those of the film's equilibria with its two neighbouring solids.", "dft": "Plane-wave PAW DFT in our DFT code. Each adsorbed fragment and each step was calculated alone on a slab about 11 to 14 Å wide. Learned potentials proposed poses and paths, and rev-vdW-DF2 gave the structures and the adsorbates' harmonic vibrations. r²SCAN+rVV10, optB88-vdW and RPBE are single points on those. optB88-vdW is close kin to rev-vdW-DF2, so their agreement shows little. RPBE has no dispersion, and can leave a molecule unbound on those structures, which acts as a false barrier to its landing, so its kinetics means little for bulky precursors.", "network": "The steps were listed by rule: the loss of each ligand, the scissions of small fragments, chosen transfers of H and of ligands, and the ways to volatile products. A step outside that list may be faster. A metal complex or silane that any of our cycles doses is taken only in the pose in which it lands, even where a step makes it on the face. Some have a form that is lower by 0.2 to about 2 eV, so such a step can be far too slow.", "rates": "Harmonic transition-state theory, on the adsorbates' own modes less a saddle's lowest, with those under 50 cm⁻¹ raised to that, and ideal gases with their full entropy. There's no tunnelling, and equivalent paths count once. Diffusion and a molecule's landing in its adsorbed state are assumed to have no barrier. An atom joins or leaves a solid, with no barrier, as a bare adatom. On a flat face a lone one usually lies well above the solid, so the last ligand may leave more easily at a real step or island. A metal atom can also do so with one of the face's O, as at a kink, and in a further run with one halogen. Either can give etching, which may or may not be real. Where DFT's layers of a compound film's own elements, or of Al or Zn, gather into islands, atoms also pass straight between those and the solids, which can speed etching as well as growth, though a step's values are a lone adatom's. Other atoms first have to leave theirs.", "simulation": "Our own mean-field rate equations, with 15 sites a nm² and nothing fitted to measurements, ran from the clean face for up to 100 cycles. Residues can go on building up for thousands, so even a growth that isn't marked as still changing may later fall, or stop. By-products never return, one with a metal, Si or B but no C or H leaves no faster than its vapour pressure in that functional allows (where it isn't also a reactant, and the calculated solids and 100 Pa of O2 can make it up; RPBE's is often many powers of ten above the others', and can give false etching), and the face keeps its structure. In a cycle, residues stay on top and block the face, and a solid that their chemical potentials favour is only noted. The precursor was also run by itself, on the steps that all its cycles on this face share, and once more with its metal's carbides, nitrides, oxides and phosphides free to grow and one atomic layer of the film within reach. Any carbon of its own can also become graphite, with no barrier, in a third such run, and in no other. In those three its own O, and its N except on a nitride, are crowded as its other fragments are. No other solid has a surface of its own, so the model can miss the growth of an oxide that ends a real window. The cycles ended sooner only where they repeated exactly, or were very slow to integrate. Any others are marked as still changing if their deposit varied by over 5% plus 0.005 atoms a nm² in the last 30, unless they swing. A swing's mean can depend on the time steps. The metal and each calculated compound of the film's two elements can grow, with no barrier to nucleation or to mixing, though a bare metal atom reaches a compound only through its pure solid, and one atomic layer of the earlier film can react in each cycle, or in the whole of a reactant's run by itself. Many windows rest on that depth. Si or B that nothing takes up stays adsorbed, so its dose limits itself by assumption. Bare foreign adatoms that are under 1e-20 a site name no solid, unless the face also holds islands of them, or bare carbon chains.", "crowding": "A fragment's binding weakens as in DFT's layers of it, or of one with the same two or more atoms other than H, and steeply beyond the densest, which a small cell can make too sharp for a large ligand. Any other, and NH3, is raised by the layer's spreading pressure times its van der Waals footprint, and if it's volatile by at most its binding. Any attraction in DFT's layers is left out, unless single atoms gather into islands. A gas with a calculated vapour pressure counts as volatile above 1e-4 Pa, a sharp switch that can itself start or stop the growth. Only this cycle's own layers lend their curves, so another cycle on this face may crowd the same fragment differently. A molecule that may lie on top of the layer takes almost no room, so one that evaporates slowly can pile up past a layer. A metal complex's saddle is raised as its reactants are, and any other by the mean of its two sides. There are no hydrogen bonds between unlike species, so NH3 and H2O are hindered too much. In 5678 of our rev-vdW-DF2 calculations of a fragment or a saddle in a layer of another, made after this rule was chosen, the mean rise was 0.52 eV, and 0.80 eV by this rule, whose mean error was 0.50 eV (77% of the rises' mean size). 40% of those layers were of O, CO, Cl or F, and 75% on pure metals. A full layer can jam, since a step's products need their whole size in it, which can give a false lack of growth. Growth can be very sensitive to those sizes: making one residue 7% smaller cut one cycle's a hundredfold, and giving fragments that differ only in H their own sizes, in place of one, moved some onsets by over 200 K, in several functionals alike. The model also assumes that H crowds only H, that bare metal atoms crowd only each other, that a co-reactant's own O, N, halogen, Si, B, Al or Zn species crowd only each other (but for O beside a halide or oxide precursor), and that all the rest crowd each other. In DFT's layers those groups do crowd each other. The assumption stands in for a real layer's defects and for reactions on top of it, so the groups' amounts can add up to more than a real face holds. One further run has a single group."}, "checks_against_measurements": ["This model missed our pass mark against published processes (70% of each outcome right, and temperatures within 50 K, better than guessing their median and 75% in order). So did an earlier version, whose cases guided its changes. It ran at its own doses, on flat faces, and is fitted to no case, but wasn't built blind to any. Growth counted, self-limited or not, at any temperature that the paper tried, unless one foreign solid stayed favoured. The figures are rev-vdW-DF2's. Its new cases are too few for a pass. Of 6 processes that grew the metal, it grew it in 3, but all of those are just old cases with one more dose. In 6 that grew an oxide or a nitride, it grew no metal, but nothing else either. For 7 precursors, its temperatures of decomposition were a mean 219 K from the published ones (42% of the absolute temperature; +162 K with its sign), or 120 K (23%; +40 K) if their carbon can become graphite, against 85 K for guessing their median. Many of the published ones are only upper bounds, and one is disputed. On the old cases, which are no test of the changes, it grew the metal in 19 of the 24 that did (RPBE in 4, and rev-vdW-DF2 in 2 if every adsorbate crowds every other), and wrongly in 3 of the 11 that didn't. It was off by 78 K (16%; +58 K) in 18 lowest reported temperatures of growth, against 47 K for guessing, and by 267 K (50%; +255 K) in 8 of decomposition, or 126 K (24%; +37 K) with graphite, against 86 K. Temperatures outside 50 to 650 °C count as those ends, and without graphite 9 of the 15 precursors didn't decompose below 650 °C. Most of the processes that grew the metal burn the ligands of Ru, Rh or Ir, and none confirms the model's growth from a chloride, or of a silicide or an aluminide.", "The model also missed our pass mark on published processes for Co, Cu, Ni, Pt, W and four nitrides, with no silicide or aluminide among them. They were listed beforehand, but the model was then changed after runs on closely related cycles, and a few weren't calculated. In rev-vdW-DF2 it grew the metal in 13 of 15 that did (7 if every adsorbate crowds every other, and 4 in RPBE), though two of those were only a Cu precursor's own decomposition. The count stayed at 13 until more of nitrogen's steps were added, which made it 14, but that came after these results had been seen, so the gain is no test. It grew the metal in just 2 of 12 more that had been set aside as poorer tests. It grew a conducting nitride in 2 of 10 that did, and only from 450 °C. Of 28 that gave an oxide, another nitride or nothing, it wrongly grew the conductor in 11 (4 with that crowding), and nothing in 14. With O₂ or O₃ as the only co-reactant, all 12 processes of Co, Cu, Ni and W really gave oxides, but it gave the metal in 7. It was off by a mean 122 K (23% of the absolute temperature; +89 K with its sign) in 11 lowest reported temperatures of growth, most of all on the nitrides, against 79 K for guessing their median. In 11 temperatures of decomposition, many only bounds and none on Cu or Ni, it was off by 264 K (51%; +264 K), or 135 K (26%; +84 K) with graphite, against 66 K. Those figures count as 650 °C the 2 that didn't grow below that, and the 7 that didn't decompose (1 with graphite).", "Against the tabulated enthalpies of 26 whole reactions of 12 precursors (halides, carbonyls and RuO₄), for each molecule of precursor, the mean absolute error was 1.57 eV (47% of the mean size) in rev-vdW-DF2, 1.59 (47%) in r²SCAN+rVV10, 1.94 (57%) in optB88-vdW and 1.76 (52%) in RPBE. Every one was too far uphill in every method, so the methods' spread doesn't show this error. VASP repeated three of them in all but RPBE, and was a further 0.05 to 0.36 eV uphill (2% to 13% of the error). In rev-vdW-DF2, 93 differences between them of over 0.3 eV (5.1 on average) were 15% off, and 95% had the right sign. So rev-vdW-DF2 missed our pass mark (0.5 eV and 15%). For 3 that burn two precursors' ligands, the mean absolute error was 5.53 eV (8.9% of the mean size) in rev-vdW-DF2, 4.46 (7.1%) in r²SCAN+rVV10, 5.67 (9.1%) in optB88-vdW and 4.88 (7.8%) in RPBE. So rev-vdW-DF2 missed our pass mark (the same).", "Against 15 barriers of small molecules on Ru, Rh, Ir and NiAl, derived from measurements (three are those of functionals that match molecular beams, one of them RPBE), the mean absolute error was 0.41 eV (46% of the mean size) in rev-vdW-DF2, 0.50 (55%) in r²SCAN+rVV10, 0.35 (39%) in optB88-vdW and 0.16 (18%) in RPBE. On average rev-vdW-DF2 put the 7 from the gas 0.56 eV (77%) too low, the 5 splittings on the surface 0.29 eV (31%) too low and the 3 recombinations 0.28 eV (22%) too high. In rev-vdW-DF2, 29 differences between them of over 0.2 eV (0.87 on average) were 58% off, and 86% had the right sign. So rev-vdW-DF2 missed our pass mark (0.2 eV and 25%, with differences under 50% off and 85% right in sign). RPBE met it. Trends between faces are barely tested. No measured case had a halogen, a precursor or a large ligand, or was on Mo or a silicide.", "Against 9 binding energies of H, O and small molecules on Ru, Rh and Ir, derived from measurements, the mean absolute error was 0.33 eV (29% of the mean size) in rev-vdW-DF2, 0.49 (43%) in r²SCAN+rVV10, 0.33 (29%) in optB88-vdW and 0.29 (25%) in RPBE. In rev-vdW-DF2, all of them were too strong. RPBE's error is mostly that of NH₃ and two alkanes, which it binds too weakly or not at all. In rev-vdW-DF2, 7 differences between them of over 0.2 eV (0.61 on average) were 25% off, and 100% had the right sign. So rev-vdW-DF2 missed our pass mark (0.2 eV and 25%, with differences under 50% off and 85% right in sign). Trends between faces are barely tested. No measured case had a halogen, a precursor or a large ligand, or was on Mo or a compound."], "this_network": {"fragments": 44, "steps": {"with a saddle": 62, "with no saddle on their lowest proposed path": 1, "with an estimated top": 6, "dropped, since a fragment of theirs falls apart by itself": 1}, "layers": 9}, "how_steps_are_given": "Each functional's list is the reaction energy and the barrier (electronic, in eV), and log10 of the rate constant per second at 200, 300 and 400 °C. All are for the bare face, and count from reactants that lie apart, so crowding changes them. A rate is the constant times each reactant's coverage, and a landing's is for one site at its dose's pressure. The bonds and the prefactor are rev-vdW-DF2's, and the prefactor goes with the electronic barrier at 300 °C. The lists of fastest steps rank only scissions, chosen transfers and desorption, and not additions or most other reverse steps, which may be faster.", "cycle": {"simulation": "rev-vdW-DF2's at 400 °C", "outcome": "no growth of Mo5Si3, with solid SiO2 favoured", "route": "A closed route for one unit of film, which doesn't run at any useful rate. It's pieced together from the commonest steps in any of that simulation's cycles, with a preference for taking up a co-reactant and for ordinary by-products. On balance this route takes up no H2.", "net": {"reaction": "5 MoOCl4(g) + 8 SiH4(g) → Mo5Si3(s) + 5 SiCl4(g) + 11 H2(g) + 5 H2O(g)", "electronic energy, and free energy at 200, 300 and 400 °C with each gas at 1 bar, in eV": {"rev-vdW-DF2": [-15.45, -18.85, -19.64, -20.45], "r²SCAN+rVV10": [-17.01, -20.41, -21.2, -22.01], "optB88-vdW": [-13.51, -16.91, -17.7, -18.51], "RPBE": [-13.43, -16.82, -17.61, -18.42]}, "agreement": "The functionals agree on the sign at 300 °C, where they differ by up to 3.59 eV, or 19% of its mean size.", "by_other_methods": {"about": "Enthalpy at 298 K, partly from measurement. The gases and the solid's free atoms are in each method, in Gaussians, with rev-vdW-DF2's vibrations. The atoms condense by their elements' measured enthalpies of sublimation (CRC Handbook, 2000), and a compound forms from its elements in rev-vdW-DF2. It has no spin–orbit coupling, whose lowering of a heavy atom would put deposition further downhill. No rate or simulation uses it. Against the tabulated enthalpies of 12 reductions of gaseous halides and oxides by H₂, the mean absolute error was 0.46 eV (20% of the mean size) in ωB97M-V, 0.55 (23%) in ωB97M(2) and 0.35 (15%) in CCSD(T). So ωB97M-V missed our pass mark (0.5 eV and 15%). On the 26 reactions by which the slabs' methods were checked, the mean absolute error was 0.72 eV (21% of the mean size) in ωB97M-V, 0.85 (25%) in ωB97M(2) and 0.32 (9.4%) in CCSD(T). On the 3 that burn ligands, the mean absolute error was 1.68 eV (2.7% of the mean size) in ωB97M-V, 1.68 (2.7%) in ωB97M(2) and 0.32 (2.1%) in CCSD(T) (on the 1 that gave a value). No scored case had Rh or Ir.", "enthalpy_at_25_°C_eV": {"CCSD(T)": -24.11, "ωB97M-V": -25.96, "ωB97M(2)": -21.33}}}, "doses": [{"dose": "MoOCl4", "sum": "5 MoOCl4(g) + 8 Si* → Mo5Si3(s) + 5 SiCl4(g) + 5 O*", "steps": [{"step": "MoOCl4(g) → MoOCl4*", "times": "5", "rev-vdW-DF2": [-3.47, 0.0, 3.7, 3.7, 3.6], "r²SCAN+rVV10": [-3.83, 0.0, 3.7, 3.7, 3.6], "optB88-vdW": [-3.39, 0.0, 3.7, 3.7, 3.6], "RPBE": [-1.52, 0.0, 3.7, 3.7, 3.6]}, {"step": "MoOCl4* → MoOCl3* + Cl*, with no saddle by assumption", "times": "5", "note": "Many starts of MoOCl4* fell apart as they relaxed on the learned potential PET-MAD, so the simulation lets it split and rejoin with no saddle, beside any path that has one. DFT didn't test that.", "reaction_energy_eV": {"rev-vdW-DF2": -1.19, "r²SCAN+rVV10": -1.21, "optB88-vdW": -1.22, "RPBE": -1.22}}, {"step": "MoOCl3* → MoOCl2* + Cl*", "times": "5", "rev-vdW-DF2": [-0.74, 0.18, 10.7, 11.0, 11.2], "r²SCAN+rVV10": [-0.8, 0.19, 10.6, 11.0, 11.2], "optB88-vdW": [-0.72, 0.17, 10.8, 11.1, 11.3], "RPBE": [-0.57, 0.16, 10.9, 11.2, 11.4], "bonds_at_the_saddle": "Mo–Cl 3.33 Å", "log10_prefactor": 12.6}, {"step": "MoOCl2* → MoOCl* + Cl*", "times": "5", "rev-vdW-DF2": [-0.13, 0.85, 4.9, 6.4, 7.5], "r²SCAN+rVV10": [-0.09, 0.92, 4.1, 5.8, 7.0], "optB88-vdW": [-0.17, 0.78, 5.6, 7.1, 8.1], "RPBE": [-0.17, 0.48, 8.8, 9.7, 10.3], "bonds_at_the_saddle": "Mo–Cl 3.90 Å", "log10_prefactor": 13.9}, {"step": "MoOCl* → MoO* + Cl*", "times": "5", "note": "Its lowest proposed path only rose, with no saddle, so the barrier is a lower bound for that path.", "rev-vdW-DF2": [0.12, 0.19, 10.5, 10.9, 11.1], "r²SCAN+rVV10": [0.19, 0.21, 10.4, 10.7, 11.0], "optB88-vdW": [0.1, 0.17, 10.7, 11.0, 11.3], "RPBE": [-0.26, 0.14, 11.1, 11.3, 11.5], "log10_prefactor": 12.6}, {"step": "MoO* → Mo(s) + O*, as at a kink, with no saddle by assumption", "times": "5", "reaction_energy_eV": {"rev-vdW-DF2": -1.42, "r²SCAN+rVV10": -1.5, "optB88-vdW": -1.4, "RPBE": -0.92}}, {"step": "3 Mo(s) + Si* → Mo3Si(s)", "times": "5/3", "reaction_energy_eV": {"rev-vdW-DF2": -1.43, "r²SCAN+rVV10": -1.61, "optB88-vdW": -1.33, "RPBE": -1.43}}, {"step": "5/4 Mo3Si(s) + Si* → 3/4 Mo5Si3(s)", "times": "4/3", "reaction_energy_eV": {"rev-vdW-DF2": -0.93, "r²SCAN+rVV10": -1.01, "optB88-vdW": -0.9, "RPBE": -0.94}}, {"step": "Cl* + Si* → SiCl*", "times": "5", "rev-vdW-DF2": [0.14, 1.08, 1.7, 3.7, 5.1], "r²SCAN+rVV10": [0.13, 1.22, 0.1, 2.4, 4.0], "optB88-vdW": [0.09, 1.03, 2.2, 4.1, 5.4], "RPBE": [-0.01, 0.91, 3.4, 5.1, 6.3], "bonds_at_the_saddle": "Si–Cl 2.17 Å", "log10_prefactor": 13.1}, {"step": "SiCl* + Cl* → SiCl2*", "times": "5", "rev-vdW-DF2": [0.33, 1.11, 1.0, 3.1, 4.5], "r²SCAN+rVV10": [0.36, 1.24, -0.3, 1.9, 3.6], "optB88-vdW": [0.3, 1.1, 1.1, 3.2, 4.6], "RPBE": [0.22, 1.1, 1.1, 3.1, 4.6], "bonds_at_the_saddle": "Si–Cl 3.04 Å", "log10_prefactor": 12.8}, {"step": "SiCl2* + Cl* → SiCl3*", "times": "5", "rev-vdW-DF2": [0.82, 1.13, 0.7, 2.8, 4.2], "r²SCAN+rVV10": [0.86, 1.19, 0.0, 2.3, 3.8], "optB88-vdW": [0.83, 1.15, 0.5, 2.6, 4.1], "RPBE": [0.8, 0.99, 2.1, 4.0, 5.2], "bonds_at_the_saddle": "Si–Cl 2.43 Å", "log10_prefactor": 12.7}, {"step": "SiCl3* + Cl* → SiCl4*", "times": "5", "rev-vdW-DF2": [1.62, 2.14, -9.8, -5.8, -3.0], "r²SCAN+rVV10": [1.55, 2.21, -10.5, -6.4, -3.5], "optB88-vdW": [1.54, 2.12, -9.6, -5.6, -2.9], "RPBE": [0.87, 1.73, -5.4, -2.2, 0.1], "bonds_at_the_saddle": "Si–Cl 2.23 Å", "log10_prefactor": 13.0}, {"step": "SiCl4* → SiCl4(g)", "times": "5", "rev-vdW-DF2": [0.4, 0.4, 12.0, 12.6, 12.9], "r²SCAN+rVV10": [0.43, 0.43, 11.8, 12.3, 12.7], "optB88-vdW": [0.51, 0.51, 10.8, 11.6, 12.1], "RPBE": [-0.22, 0.0, 13.0, 13.1, 13.1], "log10_prefactor": 16.1}]}, {"dose": "SiH4", "sum": "8 SiH4(g) → 16 H2(g) + 8 Si*", "steps": [{"step": "SiH4(g) → SiH4*", "times": "8", "rev-vdW-DF2": [-1.12, 0.0, 5.2, 5.1, 5.1], "r²SCAN+rVV10": [-1.26, 0.0, 5.2, 5.1, 5.1], "optB88-vdW": [-1.0, 0.0, 5.2, 5.1, 5.1], "RPBE": [-0.52, 0.0, 5.2, 5.1, 5.1]}, {"step": "SiH4* → SiH3* + H*, with no saddle by assumption", "times": "8", "note": "Many starts of SiH4* fell apart as they relaxed on the learned potential PET-MAD, so the simulation lets it split and rejoin with no saddle, beside any path that has one. DFT didn't test that.", "reaction_energy_eV": {"rev-vdW-DF2": -0.72, "r²SCAN+rVV10": -0.73, "optB88-vdW": -0.76, "RPBE": -0.71}}, {"step": "SiH3* → SiH2* + H*", "times": "8", "rev-vdW-DF2": [0.0, 0.61, 6.9, 7.9, 8.7], "r²SCAN+rVV10": [0.0, 0.59, 7.1, 8.1, 8.8], "optB88-vdW": [0.0, 0.64, 6.5, 7.6, 8.4], "RPBE": [0.01, 0.56, 7.4, 8.3, 9.0], "bonds_at_the_saddle": "Si–H 1.83 Å", "log10_prefactor": 13.3}, {"step": "SiH2* → SiH* + H*", "times": "8", "rev-vdW-DF2": [-0.3, 0.32, 9.5, 10.0, 10.4], "r²SCAN+rVV10": [-0.38, 0.19, 10.9, 11.2, 11.4], "optB88-vdW": [-0.24, 0.39, 8.8, 9.4, 9.9], "RPBE": [-0.25, 0.24, 10.3, 10.7, 10.9], "bonds_at_the_saddle": "Si–H 1.88 Å", "log10_prefactor": 12.8}, {"step": "SiH* → Si* + H*", "times": "8", "rev-vdW-DF2": [0.0, 0.35, 9.8, 10.4, 10.8], "r²SCAN+rVV10": [0.0, 0.4, 9.2, 9.9, 10.4], "optB88-vdW": [0.08, 0.36, 9.7, 10.3, 10.7], "RPBE": [-0.04, 0.26, 10.7, 11.2, 11.5], "bonds_at_the_saddle": "Si–H 2.01 Å", "log10_prefactor": 13.5}, {"step": "2 H* → H2*", "times": "16", "note": "Its top is the highest of several saddles.", "rev-vdW-DF2": [1.01, 1.18, 2.1, 4.3, 6.0], "r²SCAN+rVV10": [1.17, 1.29, 0.9, 3.4, 5.2], "optB88-vdW": [0.96, 1.14, 2.5, 4.7, 6.3], "RPBE": [0.86, 1.11, 2.8, 5.0, 6.5], "bonds_at_the_saddle": "H–H 0.76 Å", "log10_prefactor": 14.8}, {"step": "H2* → H2(g)", "times": "16", "rev-vdW-DF2": [0.06, 0.06, 11.4, 11.4, 11.3], "r²SCAN+rVV10": [0.05, 0.05, 11.5, 11.4, 11.4], "optB88-vdW": [0.07, 0.07, 11.3, 11.2, 11.2], "RPBE": [-0.01, 0.0, 12.2, 12.0, 11.8], "log10_prefactor": 11.9}]}, {"dose": "H2", "sum": "5 H2(g) + 5 O* → 5 H2O(g)", "steps": [{"step": "H2(g) → H2*", "times": "5", "rev-vdW-DF2": [-0.06, 0.0, 5.8, 5.7, 5.7], "r²SCAN+rVV10": [-0.05, 0.0, 5.8, 5.7, 5.7], "optB88-vdW": [-0.07, 0.0, 5.8, 5.7, 5.7], "RPBE": [0.01, 0.01, 5.8, 5.7, 5.7]}, {"step": "H2* → 2 H*", "times": "5", "note": "Its top is the highest of several saddles.", "rev-vdW-DF2": [-1.01, 0.17, 9.3, 9.6, 9.8], "r²SCAN+rVV10": [-1.17, 0.12, 9.8, 10.1, 10.2], "optB88-vdW": [-0.96, 0.18, 9.2, 9.5, 9.8], "RPBE": [-0.86, 0.25, 8.5, 8.9, 9.2], "bonds_at_the_saddle": "H–H 0.76 Å", "log10_prefactor": 11.1}, {"step": "H* + O* → OH*", "times": "10", "rev-vdW-DF2": [0.72, 1.67, -4.2, -1.1, 1.0], "r²SCAN+rVV10": [0.75, 1.8, -5.5, -2.3, 0.1], "optB88-vdW": [0.72, 1.7, -4.5, -1.4, 0.8], "RPBE": [0.58, 1.67, -4.1, -1.1, 1.0], "bonds_at_the_saddle": "O–H 1.36 Å", "log10_prefactor": 13.6}, {"step": "2 OH* → H2O* + O*", "times": "5", "rev-vdW-DF2": [0.36, 0.79, 5.6, 6.8, 7.7], "r²SCAN+rVV10": [0.39, 0.87, 4.7, 6.1, 7.1], "optB88-vdW": [0.4, 0.86, 4.8, 6.2, 7.2], "RPBE": [0.38, 0.88, 4.6, 6.1, 7.0], "bonds_at_the_saddle": "O–H 1.22 Å, H–O 1.26 Å", "log10_prefactor": 13.8}, {"step": "H2O* → H2O(g)", "times": "5", "rev-vdW-DF2": [0.46, 0.46, 11.1, 11.7, 12.2], "r²SCAN+rVV10": [0.55, 0.55, 10.1, 10.9, 11.5], "optB88-vdW": [0.47, 0.47, 11.0, 11.7, 12.1], "RPBE": [0.05, 0.05, 13.0, 13.1, 13.1], "log10_prefactor": 15.8}]}]}, "competing_reactions": {"fastest_steps_of_each_reactant_and_ligand": {"MoOCl4*": [{"step": "MoOCl4* → MoOCl3* + Cl*", "rev-vdW-DF2": [-1.19, 0.1, 11.9, 12.1, 12.2], "r²SCAN+rVV10": [-1.21, 0.12, 11.7, 11.9, 12.1], "optB88-vdW": [-1.22, 0.08, 12.1, 12.3, 12.4], "RPBE": [-1.22, 0.06, 12.4, 12.5, 12.5], "bonds_at_the_saddle": "Mo–Cl 3.06 Å", "log10_prefactor": 13.0}, {"step": "MoOCl4* → MoCl4* + O*", "note": "In DFT further bonds parted beyond its top.", "rev-vdW-DF2": [-1.01, 0.32, 9.7, 10.2, 10.6], "r²SCAN+rVV10": [-1.07, 0.31, 9.7, 10.3, 10.7], "optB88-vdW": [-1.02, 0.31, 9.7, 10.2, 10.7], "RPBE": [-1.01, 0.31, 9.8, 10.3, 10.7], "bonds_at_the_saddle": "Mo–O 2.34 Å", "log10_prefactor": 13.0}, {"step": "MoOCl4* + Si* → MoOCl3* + SiCl*", "rev-vdW-DF2": [-1.05, 1.01, 2.8, 4.7, 6.0], "r²SCAN+rVV10": [-1.08, 1.09, 1.9, 4.0, 5.4], "optB88-vdW": [-1.13, 0.88, 4.3, 5.9, 7.0], "RPBE": [-1.23, 0.75, 5.6, 7.0, 8.0], "bonds_at_the_saddle": "Mo–Cl 3.04 Å, Cl–Si 2.20 Å", "log10_prefactor": 13.6}, {"step": "MoOCl4* → MoOCl4(g)", "rev-vdW-DF2": [3.47, 3.47, -17.6, -11.3, -6.9], "r²SCAN+rVV10": [3.83, 3.83, -21.4, -14.5, -9.7], "optB88-vdW": [3.39, 3.39, -16.7, -10.6, -6.3], "RPBE": [1.52, 1.52, 3.2, 5.8, 7.7], "log10_prefactor": 19.2}], "SiH4*": [{"step": "SiH4* → SiH3* + H*, with no saddle by assumption", "values": "as above"}, {"step": "SiH4* → SiH3* + H*", "note": "Its top isn't a converged saddle, but is held where a learned potential's was.", "rev-vdW-DF2": [-0.72, 0.2, 10.9, 11.3, 11.6], "r²SCAN+rVV10": [-0.73, 0.23, 10.6, 11.1, 11.4], "optB88-vdW": [-0.76, 0.16, 11.4, 11.7, 11.9], "RPBE": [-0.71, 0.22, 10.7, 11.1, 11.4], "log10_prefactor": 13.1}, {"step": "SiH4* → SiH4(g)", "rev-vdW-DF2": [1.12, 1.12, 4.3, 6.3, 7.6], "r²SCAN+rVV10": [1.26, 1.26, 2.8, 5.1, 6.6], "optB88-vdW": [1.0, 1.0, 5.6, 7.3, 8.5], "RPBE": [0.52, 0.52, 10.7, 11.6, 12.2], "log10_prefactor": 16.1}], "H2*": [{"step": "H2* → H2(g)", "values": "as above"}, {"step": "H2* → 2 H*", "values": "as above"}, {"step": "H2* + O* → OH* + H*", "note": "Its top is the highest of several saddles.", "rev-vdW-DF2": [-0.3, 0.9, 0.1, 1.7, 2.8], "r²SCAN+rVV10": [-0.42, 0.84, 0.8, 2.2, 3.2], "optB88-vdW": [-0.24, 0.99, -0.8, 0.9, 2.1], "RPBE": [-0.28, 1.06, -1.6, 0.3, 1.6], "bonds_at_the_saddle": "H–H 1.13 Å, H–O 1.17 Å", "log10_prefactor": 9.6}]}, "the_precursor_alone": {"about": "One dose and purge of the precursor on the clean face at 400 °C, in rev-vdW-DF2's simulation.", "gases_given_off_less_taken_up_per_nm2": {"MoOCl4(g)": -930, "MoOCl3(g)": 920, "Cl2(g)": 450, "MoCl4(g)": 9.5, "SiCl4(g)": 5.6, "MoO2Cl2(g)": 0.023, "Cl(g)": 0.012}, "left_on_each_nm2": {"O*": 10, "Cl*": 1.0, "MoCl3*": 0.77}, "doubt": "For its gases to leave at 400 °C, the model's crowding has to weaken their binding: Cl2's by at least 2.6 eV. On a real face they may stay, or react in another way.", "one_of_its_routes": "MoOCl4(g) → MoOCl3(g) + 1/2 Cl2(g)", "steps": [{"step": "MoOCl4(g) → MoOCl4*", "values": "as above"}, {"step": "MoOCl4* → MoOCl3* + Cl*, with no saddle by assumption", "values": "as above"}, {"step": "MoOCl3* → MoOCl3(g)", "rev-vdW-DF2": [3.43, 3.43, -16.0, -9.8, -5.5], "r²SCAN+rVV10": [3.58, 3.58, -17.6, -11.2, -6.6], "optB88-vdW": [3.34, 3.34, -15.0, -9.0, -4.8], "RPBE": [1.63, 1.63, 3.2, 6.0, 8.0], "log10_prefactor": 20.3}, {"step": "2 Cl* → Cl2(g)", "times": "1/2", "note": "No minimum was found for Cl2*, whose pieces stand for it.", "rev-vdW-DF2": [4.95, 4.95, -36.1, -27.0, -20.7], "r²SCAN+rVV10": [5.28, 5.28, -39.6, -30.0, -23.2], "optB88-vdW": [5.01, 5.01, -36.7, -27.6, -21.2], "RPBE": [4.1, 4.1, -27.1, -19.6, -14.4], "log10_prefactor": 16.5}]}, "by_thermodynamics": {"about": "Each reactant's most favourable overall reaction by itself or with the film, whatever its rate, among the calculated solids and this network's gases, by rev-vdW-DF2's free energy at 300 °C.", "MoOCl4": {"reaction": "11/8 Mo5Si3(s) + MoOCl4(g) → 21/8 Mo3Si(s) + 1/2 SiO2(s) + SiCl4(g)", "electronic energy, and free energy at 200, 300 and 400 °C with each gas at 1 bar, in eV": {"rev-vdW-DF2": [-3.15, -2.91, -2.87, -2.82], "r²SCAN+rVV10": [-3.61, -3.37, -3.33, -3.28], "optB88-vdW": [-3.27, -3.03, -2.99, -2.94], "RPBE": [-2.65, -2.41, -2.37, -2.33]}, "agreement": "The functionals agree on the sign at 300 °C, where they differ by up to 0.96 eV, or 33% of its mean size."}, "SiH4": {"reaction": "1/7 Mo5Si3(s) + SiH4(g) → 5/7 MoSi2(s) + 2 H2(g)", "electronic energy, and free energy at 200, 300 and 400 °C with each gas at 1 bar, in eV": {"rev-vdW-DF2": [-0.77, -1.26, -1.35, -1.44], "r²SCAN+rVV10": [-0.77, -1.25, -1.34, -1.44], "optB88-vdW": [-0.55, -1.04, -1.13, -1.22], "RPBE": [-0.56, -1.04, -1.13, -1.23]}, "agreement": "The functionals agree on the sign at 300 °C, where they differ by up to 0.22 eV, or 18% of its mean size."}, "H2": "none"}, "decomposition_in_the_gas": {"method": "Single points in Gaussian bases in our DFT code, on PBE0-D3(BJ) structures, for the single steps that a search with the learned potential OrbMol-v2 found likeliest. Saddles have transition-state theory's rates, and bonds that break without one a ceiling, from rejoining at every collision. The rates are for 10 Pa of the vapour in 100 Pa of N2, and are forward ones alone, so less is lost where the products rejoin. Surfaces, chains and routes of several steps aren't counted, and can be far faster. Against 5 measured rates of silanes' and aluminium alkyls' eliminations at high pressure, the rates were off by a mean factor of 18.1 in ωB97M-V, 19.8 in PBE0-D3(BJ) and 86.0 in r²SCAN-D4. As free-energy barriers, in ωB97M-V, 8 differences between them of over 0.2 eV (0.68 on average) were 29% off, and 100% had the right sign. So ωB97M-V missed our pass mark (tenfold, with differences under 50% off and 85% right in sign). No transition metal's rate was checked, nor the slowing at low pressure. These rates aren't in the simulation.", "MoOCl4": {"fastest_at_400_°C": "MoOCl4 → MoOCl3 + Cl", "log10 of a ceiling on the calculated channels' forward rate per second at 200, 300 and 400 °C": {"ωB97M-V": [-3.8, -0.9, 1.0], "PBE0-D3(BJ)": [-5.6, -2.3, -0.1], "r²SCAN-D4": [-8.2, -4.3, -1.8], "ωB97M(2)": [-5.7, -2.4, -0.2], "CCSD(T)": [-4.7, -1.6, 0.4]}}, "SiH4": {"fastest_at_400_°C": "SiH4 → SiH2 + H2", "doubts": ["This molecule is one of the check's. At 837 °C and high pressure, ωB97M-V's rate for single molecules is 7.4 times too slow."], "log10 of the calculated channels' forward rate per second at 200, 300 and 400 °C": {"ωB97M-V": [-13.9, -9.4, -6.3], "PBE0-D3(BJ)": [-14.8, -10.2, -6.9], "r²SCAN-D4": [-15.2, -10.5, -7.2], "ωB97M(2)": [-14.9, -10.2, -7.0], "CCSD(T)": [-14.4, -9.8, -6.7]}}, "H2": {"fastest_at_400_°C": "H2 → 2 H", "log10 of a ceiling on the calculated channels' forward rate per second at 200, 300 and 400 °C": {"ωB97M-V": [-39.8, -31.6, -25.8], "PBE0-D3(BJ)": [-38.0, -30.1, -24.5], "r²SCAN-D4": [-39.4, -31.3, -25.6], "ωB97M(2)": [-39.8, -31.6, -25.8], "CCSD(T)": [-40.2, -31.9, -26.1]}}}}, "simulated_growth": {"about": "Simulated every 25 °C. Growth is the metal's atoms a nm² in the last cycle, and counts from 0.15. It's unlimited, as in chemical vapour deposition, if it's over 30 or if a dose of the precursor by itself still deposits over a quarter as much after 200 to 1,900 s of it, on the shared steps, which lack any traps or routes that this cycle's add. That deposit may then still be changing, by tenfold or more. What one reactant deposits otherwise is named at about that share, and etching is a net loss of the metal. Such rates assume an endless supply of gas. Self-limited growth needn't be saturated, since the cycle may clear the residues that stop a reactant by itself. A window is where growth is self-limited, the metal's share of the deposit is within 9 at.% of the film's, the precursor doesn't go on depositing with its residues, and no foreign solid is named. One is named only if it's favoured at the end of every dose (in unlimited growth, of the precursor's), among the elements and the incomplete set of compounds, nearly all binary, that were calculated. The face also has to hold over one atom a nm² of each of its foreign elements, even if only in whole ligands, so a solid may be favoured within a window too. Of several, the one that gains most for each of its atoms is named, though another may be more stable. Where the cycles swing, and no solid passes that test in all of them, one that passes it in over half of them is named. All four functionals put every checked deposition from a halide, a carbonyl or RuO4 too far uphill, by about half of its enthalpy's mean size, so a lack of growth, or etching, may be false even where they agree.", "doubt": "SiO leaves as fast as its vapour pressure in the model allows at 550 to 650 °C in rev-vdW-DF2; 550 to 650 °C in optB88-vdW; 425 to 475 °C in RPBE. That rate is an upper bound, and the pressure can be several powers of ten off, so any etching, onset or end of growth there is unsure. At 325 °C in RPBE the cycles don't settle, but swing, and their mean is given. Such swings need the model's uniform layer, and may not be real. Up to 400 °C the film is etched as MoOCl3 in only some functionals (225 to 400 °C in RPBE), so that may be their error. Near or below the simulated amounts of O*, DFT's layers rebuild the face or react, so their saturation is unsure, and a real face may go on reacting.", "rev-vdW-DF2": {"°C": [100, 150, 200, 250, 300, 350, 400], "Mo in a cycle": [0, 0, 0, 0, 0, 0, 0], "Si in a cycle": [0, 0, 0, 0, 0, 0, 0], "Mo from the precursor alone": [0, 0, 0, 0, 0, 0, 0], "where_the_layer_swings_from_cycle_to_cycle_so_that_the_last_ones'_mean_is_given": "525 to 550 °C", "at_400_°C_where_the_cycles_give_no_growth": {"left_on_each_nm2": {"O*": 20}}}, "r²SCAN+rVV10": {"outcomes": {"50 to 650 °C": "no growth of Mo5Si3, with solid SiO2 favoured"}, "°C": [100, 150, 200, 250, 300, 350, 400], "Mo in a cycle": [0, 0, 0, 0, 0, 0, 0], "Si in a cycle": [0, 0, 0, 0, 0, 0, 0], "Mo from the precursor alone": [0, 0, 0, 0, 0, 0, 0], "at_400_°C_where_the_cycles_give_no_growth": {"left_on_each_nm2": {"O*": 22}}}, "optB88-vdW": {"°C": [100, 150, 200, 250, 300, 350, 400], "Mo in a cycle": [0, 0, 0, 0, 0, 0, 0], "Si in a cycle": [0, 0, 0, 0, 0, 0, 0], "Mo from the precursor alone": [0, 0, 0, 0, 0, 0, 0], "where_the_layer_swings_from_cycle_to_cycle_so_that_the_last_ones'_mean_is_given": "550 °C", "at_400_°C_where_the_cycles_give_no_growth": {"left_on_each_nm2": {"O*": 20}}}, "RPBE": {"outcomes": {"50 °C": "no growth of Mo5Si3", "75 to 200 °C": "no growth of Mo5Si3, with solid SiO2 favoured", "225 to 650 °C": "etching; a dose converts or removes nearly all of the main solid within reach, so the amounts may depend on that assumed depth"}, "°C": [100, 150, 200, 250, 300, 350, 400], "Mo in a cycle": [0.015, 0.015, 0, -9.4], "Si in a cycle": [0, -5.6], "Mo from the precursor alone": [0, 0, -0.023, 0, 0, -0.0082, "etches all within reach"], "still_changing_in_the_last_cycle": "150 to 200 °C", "where_the_layer_swings_from_cycle_to_cycle_so_that_the_last_ones'_mean_is_given": "325 to 350 °C", "at_200_°C_where_the_cycles_give_no_growth": {"most_limiting_step": "None was found within a few cycles, but making MoOCl4* → MoOCl3* + Cl* ten times faster both ways helps later. Over the last 20 of 200 more cycles the mean growth is 0.014 with that haste, and -0.0049 without. No other step was followed so long."}}, "rev-vdW-DF2, if a metal atom can join or leave the film with one halogen, as at a kink": {"50 to 375 °C": "no growth of Mo5Si3, with solid SiO2 favoured", "525 °C": "no growth of Mo5Si3, with solid SiO2 favoured", "550 to 575 °C": "self-limited growth, off the film's composition, with solid SiO2 favoured; a dose converts or removes nearly all of the main solid within reach, so the amounts may depend on that assumed depth", "600 to 650 °C": "etching; a dose converts or removes nearly all of the main solid within reach, so the amounts may depend on that assumed depth"}}, "one_simulated_cycle": {"about": "Cycle 100 of rev-vdW-DF2's simulation at 400 °C, on each nm². Only the largest amounts are given.", "doses": [{"dose": "MoOCl4", "gases_given_off_less_taken_up": {"MoOCl4(g)": -0.0052, "MoCl4(g)": 0.0051}, "left_after_its_purge": {"O*": 20, "Si*": 18}, "change_in_solids": {}}, {"dose": "SiH4", "gases_given_off_less_taken_up": {}, "left_after_its_purge": {"O*": 20, "Si*": 18}, "change_in_solids": {}}, {"dose": "H2", "gases_given_off_less_taken_up": {}, "left_after_its_purge": {"O*": 20, "Si*": 18}, "change_in_solids": {}}]}, "simulated_window_up_to_400_°C": {"rev-vdW-DF2": "none", "r²SCAN+rVV10": "none", "optB88-vdW": "none", "RPBE": "none", "agreement": "No functional has one.", "rev-vdW-DF2, if every adsorbate crowds every other": "none", "rev-vdW-DF2, if a metal atom can join or leave the film with one halogen, as at a kink": "none"}}